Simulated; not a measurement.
{"formula": "GaF3", "space_group": "Pm-3m", "property": "refractive index and optical absorption", "method": {"name": "r²SCAN by independent particles, moved to HSE06's gap, without excitons, local fields, phonons or spin–orbit coupling", "program": "dft", "known_error": "In our tests on 54 crystals with direct gaps over 1.2 eV, it missed the refractive index measured below the gap by 3% on average, while Abbe numbers were about a quarter too high, and absorption near the edge was often only half the measured."}, "notes": ["The onsets rest on HSE06's gap, which is too narrow in such halides, and leave out excitons, which lower a real edge and so take back part of that error. In our tests on five, that gap lay from 1.5 eV under the measured edge of absorption to 0.3 above it.", "The remaining notes are on the crystal's structure and ground state.", "The gap of a halide in r²SCAN is typically 25 to 35% too narrow, by our tests."], "structure": {"cell": {"a": 3.761}, "sites": [["Ga", "1a", 0, 0, 0], ["F", "3d", 0.5, 0, 0]], "relaxed_in": "r²SCAN", "starting_structure": "a calculated one from the Alexandria database"}, "values": {"refractive_index_at_long_wavelengths": 1.4, "electronic_permittivity": 1.97, "refractive_index_at_589_nm": 1.41, "abbe_number": 97, "onset_of_direct_absorption_at_1_per_μm_eV": 7.83, "onset_above_band_gap_eV": 0.73, "onset_of_direct_absorption_at_10_per_μm_eV": 8.39, "direct_absorption_at_589_nm_per_μm": 0, "efficiency_of_an_ideal_solar_cell_0.5_μm_thick_by_direct_absorption_percent": 0.0}, "measured": ["Measured on GaF3 (R-3c): refractive index 1.457 (at 589 nm, only one index listed).", "Measured on GaF3 (R-3c): refractive index 1.457 (at 589 nm)."], "ground_state": {"method": "r²SCAN", "program": "dft", "energy_above_hull_meV_per_atom": 29, "magnetic_order": "none"}, "notes_on_the_results": {"notes": ["Every transition is moved up by 1.48 eV, which makes the least direct gap 7.83 eV, as in HSE06. The band gap in HSE06 is 7.10 eV, and without phonons nothing is absorbed between the two.", "The transition across r²SCAN's least direct gap, at Γ, is allowed: its Kane energy 2|p|²/m is 6.74 eV, as a mean over polarisations. That is summed over the 6 transitions within about 0.03 eV of the lowest.", "Up to 15 eV, the mean ε₂, smoothed by 0.1 eV, has peaks of 1.2 at 13.1 eV and 1.7 at 14.3 eV.", "The remaining notes are on the crystal's structure and ground state.", "The crystal lies 29 meV per atom above another structure of this formula, a measured one (COD 8100893) in space group R-3c."]}, "run_times": {"this_property": ["HSE06 single point with band energies (4 atoms, 5×5×5 k-mesh, bands at 2 k-points): 4 s on 16 vCPUs (AMD EPYC).", "r²SCAN single point with independent-particle optics (4 atoms, 500 k-points, 31 bands, k·p interpolation between the k-points): 9 s on 4 vCPUs (AMD EPYC).", "r²SCAN single point with independent-particle optics (4 atoms, 500 k-points, 1 k-point for the optics, 9 empty bands): 3 s on 4 vCPUs (AMD EPYC).", "Together these used 1.9 vCPU-minutes."]}}